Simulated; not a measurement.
{"formula": "LaTc3O12", "space_group": "R3c", "property": "electric field gradients and quadrupole couplings", "method": {"name": "r²SCAN", "program": "dft", "known_error": "In our tests on 74 crystals, 83 quadrupole couplings of various elements lay typically 10% from the measured ones, and within 25% four times in five, though small ones can be far off."}, "notes": ["The gradients are for atoms at rest. Vzz is the tensor's principal value of largest size. A coupling is the size of eQVzz/h, for the isotope's tabulated quadrupole moment Q (Stone, IAEA, INDC(NDS)-0833, 2021). A site's number counts its element's sites in the structure's order.", "The remaining notes are on the crystal's structure and ground state.", "The gap in r²SCAN is typically 20 to 30% too narrow, by our tests."], "caution": "Some of these results are doubtful; see the notes after them.", "structure": {"cell": {"a": 8.827, "c": 27.96}, "sites": [["La", "6a", 0, 0, 0], ["Tc", "18b", 0.0085, 0.3644, 0.2728], ["O", "18b", 0.008, 0.4703, 0.3245], ["O", "18b", 0.0745, 0.2288, 0.5595], ["O", "18b", 0.0808, 0.5278, 0.9482], ["O", "18b", 0.1078, 0.2287, 0.9307]], "relaxed_in": "r²SCAN", "starting_structure": "a calculated one from the Alexandria database"}, "values": {"sites": {"La": {"Vzz_1e21_V_per_m2": -7.96, "asymmetry": 0.0, "Vzz_axis": "along c", "isotope": "139La", "quadrupole_coupling_size_MHz": 39.7, "highest_NQR_line_MHz": 8.5}, "Tc": {"Vzz_1e21_V_per_m2": 7.58, "asymmetry": 0.4, "isotope": "99Tc", "quadrupole_coupling_size_MHz": 23.7, "highest_NQR_line_MHz": 3.89}, "O1": {"Vzz_1e21_V_per_m2": -3.62, "asymmetry": 0.95, "isotope": "17O", "quadrupole_coupling_size_MHz": 2.24, "highest_NQR_line_MHz": 0.598}, "O2": {"Vzz_1e21_V_per_m2": 4.57, "asymmetry": 0.65, "isotope": "17O", "quadrupole_coupling_size_MHz": 2.83, "highest_NQR_line_MHz": 0.793}, "O3": {"Vzz_1e21_V_per_m2": 2.06, "asymmetry": 0.34, "isotope": "17O", "quadrupole_coupling_size_MHz": 1.27, "highest_NQR_line_MHz": 0.374}, "O4": {"Vzz_1e21_V_per_m2": -3.72, "asymmetry": 0.98, "isotope": "17O", "quadrupole_coupling_size_MHz": 2.3, "highest_NQR_line_MHz": 0.611}}}, "ground_state": {"method": "r²SCAN", "program": "dft", "energy_above_hull_meV_per_atom": 0, "magnetic_order": "none"}, "notes_on_the_results": {"notes": ["Where the asymmetry is near 1, Vzz's sign and axis say little."]}, "run_times": {"this_property": ["r²SCAN single point with electric field gradients (32 atoms, 108 k-points): 35 s on 16 vCPUs (Intel Xeon)."]}}